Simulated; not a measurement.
{"formula": "W4Pt5Cu", "space_group": "P4/mmm", "property": "orbital make-up of the electronic states", "method": {"name": "r²SCAN, with Löwdin's projections of the states", "program": "our DFT code", "known_error": "In our tests on 61 crystals, our DFT code and VASP agreed within 0.05 eV on a centre and 1 point on a share nine times in ten, but another choice of orbitals often changes a share by 10 to 60% of itself, and typically moves a centre by 0.1 eV, or by 0.3 for an early metal's d and 0.7 for a metal's p."}, "notes": ["Our DFT code projects the states on free atoms' orbitals, made orthogonal by Löwdin's method, and our own script averages over energy, so counts and shares are approximate.", "A shell's centre is the mean energy of the middle 80% of its filled states, over all its element's atoms, and its marks are the means around their 10% and 90% points. Its count includes its share of the bonds, so a formally empty shell has one too.", "Energies are from the Fermi level, and states are counted down to −12 eV, or −17 for W 5d. A shell may have gaps between its marks, so its centre is a mean and needn't be a level. Weight in a distant band can pull a mark far out, and the centre too.", "Densities of states are of both spins, and are converged to about 5%, except beside narrow peaks and in dips. Those at the Fermi level are averaged over about 0.1 eV, so beside a steep edge they take in its tail.", "The rest of the states lies in shells that aren't named, such as most elements' outer s, or in no orbital, as between the atoms. Most metals' empty p shells aren't projected on, so their neighbours' counts and shares take in part of that weight.", "These states are calculated without spin–orbit coupling, which would split Pt 5d and W 5d."], "values": {"filled_shells": {"W 5d": {"electrons_per_atom": 4.9, "centre_eV": -3.33, "lower_mark_eV": -6.7, "upper_mark_eV": -0.7}, "Pt 5d": {"electrons_per_atom": 8.8, "centre_eV": -4.48, "lower_mark_eV": -6.7, "upper_mark_eV": -1.8}, "Cu 3d": {"electrons_per_atom": 9.7, "centre_eV": -2.46, "lower_mark_eV": -4.3, "upper_mark_eV": -1.3}}, "states_at_the_fermi_level_per_eV_per_atom": 0.57, "mean_states_per_eV_per_atom_in_ranges_from_the_fermi_level": {"−1.5 to 0 eV": 0.67, "−0.3 to 0 eV": 0.61, "0 to 0.3 eV": 0.52, "0 to 1.5 eV": 0.64}, "shares_at_the_fermi_level_percent": {"W 5d": 51, "Pt 5d": 39, "Cu 3d": 2, "the rest": 8}, "states_at_the_fermi_level_per_eV_per_atom_of_its_element": {"W 5d": 0.73, "Pt 5d": 0.44, "Cu 3d": 0.12}}, "structure": {"cell": {"a": 2.733, "c": 19.962}, "sites": [["W", "2g", 0, 0, 0.1031], ["W", "2g", 0, 0, 0.3101], ["Pt", "1c", 0.5, 0.5, 0], ["Pt", "2h", 0.5, 0.5, 0.2062], ["Pt", "2h", 0.5, 0.5, 0.4068], ["Cu", "1b", 0, 0, 0.5]], "relaxed_in": "r²SCAN", "starting_structure": "a calculated one from the Alexandria database"}, "ground_state": {"method": "r²SCAN", "program": "our DFT code", "energy_above_hull_meV_per_atom": 59, "magnetic_order": "none"}, "notes_on_the_results": {"notes": ["Within 1.5 eV of the Fermi level the density of states, per eV and atom and averaged over about 0.1 eV, is highest (1.15) at the lower end of that range. Within 1.5 eV of the Fermi level it is lowest (0.46) at +1.30 eV."]}, "run_times": {"this_property": ["Our DFT code, r²SCAN single point with density of states (10 atoms, 507 k-points, 2,304-point k-mesh for the density of states): 26 s on 16 vCPUs (AMD EPYC)."]}}